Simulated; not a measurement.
{"step": "MoOBr4* → MoOBr3* + Br*", "face": "Mo₃Si(110)", "about": "Part of a network of reactions for the thermal atomic layer deposition of Mo3Si on itself. The slab was cut from the crystal at rev-vdW-DF2's lattice (a = 4.891 Å), and is 6.7 Å thick, with its lowest 44% of atoms held and Si outermost. In rev-vdW-DF2 it had the lowest surface energy of 15 endings of 5 low-index faces that aren't polar, each in its smallest cell, at chemical potentials midway between those of the film's equilibria with its two neighbouring solids. In rev-vdW-DF2's tests of this slab with Cl, CO and an adatom, a finer k-mesh than the energies' moved an energy of adsorption by up to 0.008 eV (0.5%), a wider cell (where the site was the same) by 0.005 eV (0.3%), and more held layers by 0.05 eV (3.1%), where the percentages are of those energies' mean size.", "method": "Plane-wave PAW DFT in our DFT code. rev-vdW-DF2 made the structures and vibrations, from starts that learned potentials proposed, and r²SCAN+rVV10, optB88-vdW and RPBE are single points on those structures. optB88-vdW is close kin to rev-vdW-DF2, so their agreement shows little, and RPBE has no dispersion, so it binds large fragments too weakly. A star marks what is adsorbed. Each fragment is alone in its cell on a clean face, where a film that grows is crowded and rough. Energies are electronic, with no zero-point energy unless they say so. The slab is Mo48Si24, with its lowest 32 atoms held, in a cell of 1.35 nm² by 25 Å, with a dipole correction. Its k-mesh is 2×2 shifted for structures and 3×3 shifted for energies, which are extrapolated from a Gaussian smearing of 0.2 eV. Each energy had a search for lower electronic states. rev-vdW-DF2's also tested for a magnet, and the other methods have spin only where it found one. Wavenumbers are with the slab held still, so by the reduced mass the stretch of a bond to one of its atoms is too low, by up to about half where that atom is much the lighter. Reactants and products are each at their lowest found, and apart, from runs that aren't among those timed here. Free molecules and solids were relaxed in rev-vdW-DF2 too, in cells and meshes of their own, and each method has one cutoff for them and the slab. Atoms count as bonded within 1.22 times the sum of their covalent radii plus 0.1 Å, and hollows of different stacking aren't told apart.", "search": "The learned potential PET-MAD began 18 scans and 40 guesses with the bonds half made, and refined the lowest, which it also tried at 24 other places. Another learned potential climbed from 32 copies of the lowest tops. DFT tried 3 of the lowest paths, and a lower one may exist. Moves between sites and conformers are taken to be faster than the step. One calculator jumped between all these structures, which is the likely cause of any warning on its trajectory's energy.", "known_errors": ["Against 15 barriers of small molecules on Ru, Rh, Ir and NiAl, derived from measurements (three are those of functionals that match molecular beams, one of them RPBE), the mean absolute error was 0.41 eV (46% of the mean size) in rev-vdW-DF2, 0.50 (55%) in r²SCAN+rVV10, 0.35 (39%) in optB88-vdW and 0.16 (18%) in RPBE. On average rev-vdW-DF2 put the 7 from the gas 0.56 eV (77%) too low, the 5 splittings on the surface 0.29 eV (31%) too low and the 3 recombinations 0.28 eV (22%) too high. In rev-vdW-DF2, 29 differences between them of over 0.2 eV (0.87 on average) were 58% off, and 86% had the right sign. So rev-vdW-DF2 missed our pass mark (0.2 eV and 25%, with differences under 50% off and 85% right in sign). RPBE met it. Trends between faces are barely tested. No measured case had a halogen, a precursor or a large ligand, or was on Mo or a silicide.", "In all 26 whole reactions that were checked against tabulated enthalpies (of metal halides, carbonyls and RuO₄), all four methods put the way from the gaseous precursor to the film too far uphill, by a mean 1.6 to 1.9 eV a molecule (47% to 57% of the mean size). Their spread doesn't show this error, and how it's shared among the steps is unknown.", "A random 162 steps were searched again on PET-MAD alone, about three times as hard and from another seed. In rev-vdW-DF2 its top was over 0.1 eV lower (about 14% of a typical barrier) in 24, and that much higher in 11. Only 10 of the lower ones were converged saddles that lead to the products, and those were at most 0.5 eV lower.", "As a test of the program alone, VASP made r²SCAN+rVV10 single points on the same structures for 1099 steps of smaller fragments without spin. Its barriers differed from our DFT code's by a mean 0.004 eV (0.6% of their mean size), and by at most 0.03."], "outcome": "The top is a saddle that was converged on DFT's forces, with a negative curvature along its mode. DFT relaxations from its two sides gave the structures before and after it. Those could stop at 0.05 eV/Å, so either may be a shelf and no true minimum.", "top_above_the_reactants_eV": {"rev-vdW-DF2": 0.12, "r²SCAN+rVV10": 0.1, "optB88-vdW": 0.09, "RPBE": 0.06, "range": "0.06 eV, of values near zero (0.03 eV without RPBE)"}, "top_above_the_free_molecule_eV": {"rev-vdW-DF2": -3.68, "r²SCAN+rVV10": -3.91, "optB88-vdW": -3.71, "RPBE": -1.82, "range": "2.09 eV, 64% of their mean size (0.23 eV without RPBE)", "signs": "agree"}, "reaction_energy_eV": {"rev-vdW-DF2": -0.71, "r²SCAN+rVV10": -0.71, "optB88-vdW": -0.65, "RPBE": -0.43, "range": "0.28 eV, 45% of their mean size (0.06 eV without RPBE)", "signs": "agree"}, "rates": {"about": "By transition-state theory, at kT/h over the highest in free energy of the top and the two sides, with no tunnelling, diffusion or count of equivalent paths. Where two fragments meet, a constant is per site, and is to be multiplied by both coverages. The adsorbate's atoms vibrate harmonically on a rigid slab, with imaginary modes and those under 50 cm⁻¹ raised to that, which understates the entropy of what is loosely bound.", "°C": [200, 300, 400], "forward": {"rev-vdW-DF2_zero_point_change_to_the_top_eV": 0.0, "rev-vdW-DF2_prefactor_over_the_top_at_300_°C_per_s": "2.6e+12", "log10_rate_constant_per_s": {"rev-vdW-DF2": [11.2, 11.4, 11.6], "r²SCAN+rVV10": [11.4, 11.6, 11.7], "optB88-vdW": [11.5, 11.7, 11.8], "RPBE": [11.8, 11.9, 12.0], "range": [0.6, 0.5, 0.4], "range_without_RPBE": [0.3, 0.3, 0.2]}}, "backward": {"rev-vdW-DF2_zero_point_change_to_the_top_eV": -0.01, "rev-vdW-DF2_prefactor_over_the_top_at_300_°C_per_s": "1.6e+12", "log10_rate_constant_per_s": {"rev-vdW-DF2": [3.5, 5.0, 6.1], "r²SCAN+rVV10": [3.6, 5.1, 6.2], "optB88-vdW": [4.4, 5.8, 6.7], "RPBE": [7.1, 8.0, 8.6], "range": [3.6, 3.0, 2.5], "range_without_RPBE": [0.9, 0.8, 0.6]}}, "from_the_gas": {"about": "Of an ideal gas that is trapped at every collision, and then either leaves or takes this step, on 15 sites a nm².", "collisions_per_site_and_s_at_10_Pa": [3900.0, 3500.0, 3300.0], "log10_chance_per_collision": {"rev-vdW-DF2": [0.0, 0.0, 0.0], "r²SCAN+rVV10": [0.0, 0.0, 0.0], "optB88-vdW": [0.0, 0.0, 0.0], "RPBE": [0.0, 0.0, 0.0], "range": [0.0, 0.0, 0.0], "range_without_RPBE": [0.0, 0.0, 0.0]}}}, "in_rev-vdW-DF2": {"apart": {"MoOBr4*": "Mo to 2 Mo and 1 Si; Br to 1 Mo (×2); Br to 1 Si; O to 1 Mo and 1 Si", "MoOBr3*": "Mo to 4 Mo and 2 Si; Br to 1 Si; Br to 1 Mo (×2); O to 2 Mo and 1 Si", "Br*": "Br to 1 Mo and 1 Si"}, "along_the_path": {"before": {"eV_against_the_top_on_the_structures_mesh": -0.12, "parting_Mo1–Br5_Å": 2.75, "bonded": "Mo to 2 Mo and 1 Si; Br to 1 Mo (×2); Br to 1 Si; O to 1 Mo and 1 Si"}, "top": {"eV_against_the_top_on_the_structures_mesh": 0.0, "parting_Mo1–Br5_Å": 3.43, "bonded": "Mo to 2 Mo and 1 Si; Br to 1 Mo (×2); Br to 1 Si; O to 1 Mo and 1 Si"}, "after": {"eV_against_the_top_on_the_structures_mesh": -0.4, "parting_Mo1–Br5_Å": 4.37, "bonded": "Mo to 3 Mo and 1 Si; Br to 1 Mo (×2); Br to 1 Mo and 1 Si; O to 1 Mo and 1 Si"}}, "at_the_top": {"bonds_to_the_slab_Å": {"Mo1–Si(s)": [2.47], "Mo1–Mo(s)": [2.53, 3.23], "Br3–Mo(s)": [2.62], "Br4–Mo(s)": [2.71], "Br5–Si(s)": [2.31], "O6–Si(s)": [1.7], "O6–Mo(s)": [2.15]}, "own_bonds_Å": {"Mo1–Br2": 2.51, "Mo1–Br3": 2.6, "Mo1–Br4": 2.58, "Mo1–O6": 2.12}, "bader_charge_e": -2.09, "bader_charges_e": {"Mo1": 1.1, "Br2": -0.44, "Br3": -0.39, "Br4": -0.44, "Br5": -0.59, "O6": -1.34}, "work_function_eV": {"clean": 4.7, "with_it": 5.48}, "d_band_centre_of_the_bonded_atoms_when_clean_eV": -0.28, "largest_move_of_a_slab_atom_Å": 0.18, "wavenumbers_cm-1": "42i 40 46 55 65 74 90 112 133 137 157 175 191 211 257 304 402 561", "structure_Å": "Mo1 0.00 0.00 1.69; Br2 -0.16 -0.74 4.08; Br3 2.54 -0.39 2.10; Br4 -0.98 2.32 2.24; Br5 -3.33 -0.49 2.35; O6 0.13 -2.04 1.11; Mo(s) -0.56 -0.93 -0.60; Mo(s) -1.33 2.04 -0.44; Si(s) 1.11 1.38 -0.03; Mo(s) 2.71 -0.62 -0.51; Si(s) -2.95 -0.13 0.10; Si(s) 1.10 -2.95 0.05"}}, "notes": ["No barrier was sought between the gas and its adsorbed state."], "run_times": ["a search for a fragment's poses with the learned potential PET-MAD (78 atoms): 873 s on 16 vCPUs (AMD EPYC).", "a search for a step's saddles with the learned potential PET-MAD (78 atoms): 693 s on 16 vCPUs (AMD EPYC).", "rev-vdW-DF2 search for a saddle and its ends in our DFT code, with the learned potential PET-MAD choosing the steps (78 atoms): 1,536 s on 16 vCPUs (AMD EPYC).", "rev-vdW-DF2 relaxation of a slab in our DFT code (72 atoms): 31 s on 16 vCPUs (AMD EPYC).", "rev-vdW-DF2 single point on a slab in our DFT code, with a search for lower electronic states, 3 runs (72 to 78 atoms): 15 to 490 s each on 16 vCPUs (AMD EPYC).", "r²SCAN+rVV10 single point on a slab in our DFT code, with a search for lower electronic states, 2 runs (72 to 78 atoms): 108 to 273 s each on 16 vCPUs (AMD EPYC).", "optB88-vdW single point on a slab in our DFT code, with a search for lower electronic states, 2 runs (72 to 78 atoms): 43 to 78 s each on 16 vCPUs (AMD EPYC).", "RPBE single point on a slab in our DFT code, with a search for lower electronic states, 2 runs (72 to 78 atoms): 35 to 69 s each on 16 vCPUs (AMD EPYC).", "searches for saddles and their ends with a learned potential, and not DFT (78 atoms): 19 s on one shared H100.", "rev-vdW-DF2 force constants of an adsorbate by finite differences in our DFT code (78 atoms): 914 s on 16 vCPUs (AMD EPYC)."]}